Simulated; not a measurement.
{"formula": "In3SbSe6", "space_group": "P2_1/m", "property": "infrared spectrum", "method": {"name": "r²SCAN+rVV10, from the harmonic vibrations at Γ and the Born charges, with the response to a field in r²SCAN", "program": "dft", "known_error": "In our tests of r²SCAN on 200 measured infrared and Raman lines of 41 crystals, half of the frequencies were within 1.6% and nine in ten within 7%, soft ones worst, but no intensity was compared with a measurement."}, "notes": ["By symmetry, the optical modes are 20Ag + 10Bg, seen in Raman spectra alone; and 9Au + 18Bu, seen in infrared spectra alone.", "Only a few kinds of bond are examined in naming a mode's motion, so it may also stretch others.", "The lines are at their harmonic, transverse frequencies, and a negative one is imaginary. Stability away from Γ wasn't calculated. Intensities are areas, averaged over directions and for a mole of the formula as it's written. A relative one has the largest as 100, and is null where symmetry forbids the line. Brackets give the direction of the field that is absorbed. Only the main shares of the kinetic energy are given.", "The values leave out spin–orbit coupling.", "The remaining notes are on the crystal's structure and ground state.", "Without spin–orbit coupling, a narrow gap in r²SCAN+rVV10 of a compound of Sb, Te, Hg or Tl can be too wide as well as too narrow."], "caution": "Some of these results are doubtful; see the notes after them.", "values": {"infrared_active_lines": 27, "strongest_line_cm-1": null, "as_calculated_for_the_unstable_structure": {"strongest_line_cm-1": null, "its_intensity_km_per_mol": null, "total_intensity_km_per_mol": 4231, "highest_polar_longitudinal_frequency_cm-1": 218, "lines": [{"frequency_cm-1": -57, "symmetry": "Au (∥ b)", "relative_intensity": 100, "raman_active": false, "kinetic_energy": "Se 54%, Sb 41%", "motion": "stretches Sb–Se"}, {"frequency_cm-1": -15, "symmetry": "Bg", "relative_intensity": null, "raman_active": true, "kinetic_energy": "Sb 55%, In 25%, Se 20%"}, {"frequency_cm-1": 24, "symmetry": "Au (∥ b)", "relative_intensity": 0, "raman_active": false, "kinetic_energy": "Se 49%, In 39%"}, {"frequency_cm-1": 34, "symmetry": "Bg", "relative_intensity": null, "raman_active": true, "kinetic_energy": "In 47%, Se 34%, Sb 19%"}, {"frequency_cm-1": 35, "symmetry": "Bu (⊥ b)", "relative_intensity": 2, "raman_active": false, "kinetic_energy": "In 45%, Se 40%"}, {"frequency_cm-1": 35, "symmetry": "Ag", "relative_intensity": null, "raman_active": true, "kinetic_energy": "In 49%, Se 40%"}, {"frequency_cm-1": 37, "symmetry": "Ag", "relative_intensity": null, "raman_active": true, "kinetic_energy": "In 59%, Se 40%"}, {"frequency_cm-1": 41, "symmetry": "Bg", "relative_intensity": null, "raman_active": true, "kinetic_energy": "In 50%, Se 32%, Sb 18%"}, {"frequency_cm-1": 46, "symmetry": "Ag", "relative_intensity": null, "raman_active": true, "kinetic_energy": "Se 42%, In 42%, Sb 16%"}, {"frequency_cm-1": 47, "symmetry": "Bu (⊥ b)", "relative_intensity": 0, "raman_active": false, "kinetic_energy": "In 55%, Se 42%"}, {"frequency_cm-1": 57, "symmetry": "Ag", "relative_intensity": null, "raman_active": true, "kinetic_energy": "In 61%, Se 34%"}, {"frequency_cm-1": 63, "symmetry": "Au (∥ b)", "relative_intensity": 2, "raman_active": false, "kinetic_energy": "In 52%, Se 46%"}, {"frequency_cm-1": 63, "symmetry": "Bg", "relative_intensity": null, "raman_active": true, "kinetic_energy": "In 53%, Se 41%"}, {"frequency_cm-1": 65, "symmetry": "Au (∥ b)", "relative_intensity": 0, "raman_active": false, "kinetic_energy": "In 47%, Sb 30%, Se 23%"}, {"frequency_cm-1": 65, "symmetry": "Ag", "relative_intensity": null, "raman_active": true, "kinetic_energy": "Se 38%, Sb 32%, In 30%"}, {"frequency_cm-1": 67, "symmetry": "Bu (⊥ b)", "relative_intensity": 11, "raman_active": false, "kinetic_energy": "Se 54%, In 41%"}, {"frequency_cm-1": 73, "symmetry": "Ag", "relative_intensity": null, "raman_active": true, "kinetic_energy": "Se 55%, In 25%, Sb 20%"}, {"frequency_cm-1": 75, "symmetry": "Bu (⊥ b)", "relative_intensity": 1, "raman_active": false, "kinetic_energy": "Se 48%, Sb 36%, In 16%"}, {"frequency_cm-1": 89, "symmetry": "Bg", "relative_intensity": null, "raman_active": true, "kinetic_energy": "Se 96%"}, {"frequency_cm-1": 90, "symmetry": "Bu (⊥ b)", "relative_intensity": 0, "raman_active": false, "kinetic_energy": "Se 64%, In 29%"}, {"frequency_cm-1": 93, "symmetry": "Au (∥ b)", "relative_intensity": 0, "raman_active": false, "kinetic_energy": "Se 95%"}, {"frequency_cm-1": 95, "symmetry": "Ag", "relative_intensity": null, "raman_active": true, "kinetic_energy": "Se 54%, Sb 23%, In 23%"}, {"frequency_cm-1": 99, "symmetry": "Ag", "relative_intensity": null, "raman_active": true, "kinetic_energy": "Se 57%, In 35%"}, {"frequency_cm-1": 99, "symmetry": "Bg", "relative_intensity": null, "raman_active": true, "kinetic_energy": "Se 92%", "motion": "stretches Sb–Se and In–Se"}, {"frequency_cm-1": 99, "symmetry": "Bu (⊥ b)", "relative_intensity": 18, "raman_active": false, "kinetic_energy": "Se 52%, In 43%"}, {"frequency_cm-1": 106, "symmetry": "Bu (⊥ b)", "relative_intensity": 13, "raman_active": false, "kinetic_energy": "Se 57%, In 26%, Sb 17%"}, {"frequency_cm-1": 126, "symmetry": "Au (∥ b)", "relative_intensity": 2, "raman_active": false, "kinetic_energy": "Se 97%"}, {"frequency_cm-1": 129, "symmetry": "Ag", "relative_intensity": null, "raman_active": true, "kinetic_energy": "Se 79%, In 16%"}, {"frequency_cm-1": 133, "symmetry": "Ag", "relative_intensity": null, "raman_active": true, "kinetic_energy": "Se 74%, In 24%"}, {"frequency_cm-1": 136, "symmetry": "Bu (⊥ b)", "relative_intensity": 27, "raman_active": false, "kinetic_energy": "Se 54%, Sb 34%", "motion": "stretches Sb–Se"}, {"frequency_cm-1": 142, "symmetry": "Bu (⊥ b)", "relative_intensity": 1, "raman_active": false, "kinetic_energy": "Se 85%"}, {"frequency_cm-1": 142, "symmetry": "Bg", "relative_intensity": null, "raman_active": true, "kinetic_energy": "Se 86%"}, {"frequency_cm-1": 146, "symmetry": "Ag", "relative_intensity": null, "raman_active": true, "kinetic_energy": "Se 77%, Sb 17%", "motion": "stretches Sb–Se and In–Se"}, {"frequency_cm-1": 148, "symmetry": "Bu (⊥ b)", "relative_intensity": 6, "raman_active": false, "kinetic_energy": "Se 70%, In 25%", "motion": "stretches In–Se"}, {"frequency_cm-1": 151, "symmetry": "Au (∥ b)", "relative_intensity": 24, "raman_active": false, "kinetic_energy": "Se 52%, In 48%", "motion": "stretches In–Se"}, {"frequency_cm-1": 153, "symmetry": "Bg", "relative_intensity": null, "raman_active": true, "kinetic_energy": "Se 60%, In 40%", "motion": "stretches In–Se"}, {"frequency_cm-1": 158, "symmetry": "Ag", "relative_intensity": null, "raman_active": true, "kinetic_energy": "Se 76%, In 22%", "motion": "stretches In–Se"}, {"frequency_cm-1": 160, "symmetry": "Au (∥ b)", "relative_intensity": 5, "raman_active": false, "kinetic_energy": "Se 60%, In 40%", "motion": "stretches In–Se"}, {"frequency_cm-1": 161, "symmetry": "Bu (⊥ b)", "relative_intensity": 3, "raman_active": false, "kinetic_energy": "Se 70%, In 27%", "motion": "stretches In–Se"}, {"frequency_cm-1": 162, "symmetry": "Bg", "relative_intensity": null, "raman_active": true, "kinetic_energy": "Se 63%, In 36%", "motion": "stretches In–Se"}, {"frequency_cm-1": 163, "symmetry": "Bu (⊥ b)", "relative_intensity": 3, "raman_active": false, "kinetic_energy": "Se 79%, In 16%", "motion": "stretches In–Se"}, {"frequency_cm-1": 164, "symmetry": "Ag", "relative_intensity": null, "raman_active": true, "kinetic_energy": "Se 69%, In 28%", "motion": "stretches In–Se"}, {"frequency_cm-1": 164, "symmetry": "Au (∥ b)", "relative_intensity": 3, "raman_active": false, "kinetic_energy": "Se 74%, In 26%", "motion": "stretches In–Se"}, {"frequency_cm-1": 167, "symmetry": "Ag", "relative_intensity": null, "raman_active": true, "kinetic_energy": "Se 87%"}, {"frequency_cm-1": 167, "symmetry": "Bg", "relative_intensity": null, "raman_active": true, "kinetic_energy": "Se 75%, In 25%", "motion": "stretches In–Se"}, {"frequency_cm-1": 170, "symmetry": "Ag", "relative_intensity": null, "raman_active": true, "kinetic_energy": "Se 73%, In 23%", "motion": "stretches In–Se"}, {"frequency_cm-1": 171, "symmetry": "Bu (⊥ b)", "relative_intensity": 7, "raman_active": false, "kinetic_energy": "Se 72%, In 23%", "motion": "stretches In–Se"}, {"frequency_cm-1": 180, "symmetry": "Bu (⊥ b)", "relative_intensity": 9, "raman_active": false, "kinetic_energy": "Se 84%", "motion": "stretches In–Se"}, {"frequency_cm-1": 181, "symmetry": "Ag", "relative_intensity": null, "raman_active": true, "kinetic_energy": "Se 76%, In 15%"}, {"frequency_cm-1": 181, "symmetry": "Bu (⊥ b)", "relative_intensity": 10, "raman_active": false, "kinetic_energy": "Se 60%, In 32%", "motion": "stretches In–Se"}, {"frequency_cm-1": 196, "symmetry": "Ag", "relative_intensity": null, "raman_active": true, "kinetic_energy": "Se 53%, Sb 25%, In 22%"}, {"frequency_cm-1": 200, "symmetry": "Ag", "relative_intensity": null, "raman_active": true, "kinetic_energy": "Se 57%, In 32%", "motion": "stretches In–Se"}, {"frequency_cm-1": 204, "symmetry": "Bu (⊥ b)", "relative_intensity": 0, "raman_active": false, "kinetic_energy": "Se 56%, In 37%", "motion": "stretches In–Se"}, {"frequency_cm-1": 206, "symmetry": "Bu (⊥ b)", "relative_intensity": 7, "raman_active": false, "kinetic_energy": "Se 60%, In 31%", "motion": "stretches In–Se"}, {"frequency_cm-1": 209, "symmetry": "Bu (⊥ b)", "relative_intensity": 0, "raman_active": false, "kinetic_energy": "Se 51%, In 46%", "motion": "stretches In–Se"}, {"frequency_cm-1": 211, "symmetry": "Ag", "relative_intensity": null, "raman_active": true, "kinetic_energy": "Se 59%, In 39%", "motion": "stretches In–Se"}, {"frequency_cm-1": 214, "symmetry": "Ag", "relative_intensity": null, "raman_active": true, "kinetic_energy": "Se 60%, In 36%", "motion": "stretches In–Se"}]}}, "structure": {"cell": {"a": 11.58, "b": 3.947, "c": 12.878, "beta": 118.8}, "sites": [["In", "2e", 0.0666, 0.25, 0.3834], ["In", "2e", 0.2673, 0.25, 0.0463], ["In", "2e", 0.6424, 0.25, 0.6897], ["Sb", "2e", 0.2742, 0.25, 0.763], ["Se", "2e", 0.0497, 0.25, 0.7762], ["Se", "2e", 0.3163, 0.25, 0.4353], ["Se", "2e", 0.4863, 0.25, 0.2578], ["Se", "2e", 0.6419, 0.25, 0.0564], ["Se", "2e", 0.8538, 0.25, 0.9033], ["Se", "2e", 0.8538, 0.25, 0.4183]], "relaxed_in": "r²SCAN+rVV10", "starting_structure": "a calculated one from the Alexandria database"}, "ground_state": {"method": "r²SCAN+rVV10", "program": "dft", "energy_above_hull_meV_per_atom": 50, "magnetic_order": "none"}, "notes_on_the_results": {"notes": ["The mode at 57i cm⁻¹ would give the strongest line if its frequency were real. No line or strength counts as a value, since the structure is unstable.", "The Born charges, as means over directions and each element's atoms, are 3.79 for In, 5.40 for Sb and −2.79 for Se. A line's dipole needn't follow from the mean Born charges, since their principal values run from 1.96 to 4.68 for In, from 2.77 to 8.36 for Sb and from −6.30 to −0.67 for Se.", "An imaginary frequency means that in r²SCAN+rVV10 the crystal would distort along that vibration. Moving the atoms along the vibration at 57i cm⁻¹ would lower the space group to P2_1.", "The remaining notes are on the crystal's structure and ground state.", "The crystal's relaxation moved far from the starting structure."]}, "run_times": {"this_property": ["r²SCAN+rVV10 finite-difference Γ-point phonons with their ground state (20 atoms, 48 k-points): 13 min on 16 vCPUs (Intel Xeon).", "r²SCAN DFPT permittivity and Born charges with their ground state (20 atoms, 48 k-points, 144-point k-mesh for the density and further k-points of its own for the field's response): 4.2 min on 16 vCPUs (AMD EPYC).", "Together these used 4.5 vCPU-hours."]}}